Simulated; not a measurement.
{"formula": "Cu2NiSn", "space_group": "Fm-3m", "property": "relaxed structure and ground state", "method": {"name": "r²SCAN+rVV10", "program": "dft", "spin_orbit_shift_from": {"band gap": "r²SCAN+rVV10+SOC", "formation energy": "r²SCAN+rVV10+SOC"}, "in_general": "The crystal is relaxed with density functional theory in a plane-wave PAW code, using r²SCAN+rVV10, with spin. That is r²SCAN, a meta-GGA functional, with the nonlocal rVV10 term for dispersion forces. DFT starts from a learned potential's guess (PET-MAD or PET-OMat) where that lies near the starting structure, and from the starting structure too where the guess goes far. A few collinear magnetic orders are tried wherever a moment survives, and the relaxation keeps the starting symmetry unless such an order lowers it. All this is at 0 K, for perfectly ordered crystals, without zero-point energy, spin–orbit coupling or a Hubbard U."}, "values": {"volume_Å3_per_atom": 13.32, "density_g_per_cm3": 9.49, "formation_energy_eV_per_atom": 0.054, "cohesive_energy_eV_per_atom": 4.11, "band_gap_eV": 0.0, "formation_energy_with_spin_orbit_eV_per_atom": 0.055, "band_gap_with_spin_orbit_eV": 0.0, "magnetic_order": "none"}, "structure": {"cell": {"a": 5.973}, "sites": [["Cu", "8c", 0.25, 0.25, 0.25], ["Ni", "4a", 0, 0, 0], ["Sn", "4b", 0.5, 0.5, 0.5]], "relaxed_in": "r²SCAN+rVV10", "starting_structure": "a calculated one from the Materials Project", "before_relaxation": {"space_group": "Fm-3m", "cell": {"a": 6.051}, "sites": [["Cu", "8c", 0.25, 0.25, 0.25], ["Ni", "4a", 0, 0, 0], ["Sn", "4b", 0.5, 0.5, 0.5]]}}, "notes_on_the_results": {"notes": ["Relaxed Cu₂NiSn: space group Fm-3m, 4 atoms in the primitive cell, 13.32 Å³ per atom, 9.49 g/cm³", "Neighbours: Cu has 4 Ni at 2.59 Å, 4 Sn at 2.59 Å and 6 Cu at 2.99 Å. Ni has 8 Cu at 2.59 Å and 6 Sn at 2.99 Å. Sn has 8 Cu at 2.59 Å and 6 Ni at 2.99 Å.", "Formation energy: 0.054 eV per atom, from fcc Cu (space group Fm-3m), ferromagnetic fcc Ni (space group Fm-3m) and grey Sn (space group Fd-3m).", "Magnetism: no moments. No lower state came from starting with parallel or opposed spins.", "Band gap (r²SCAN+rVV10): none, so it is a metal. The density of states at the Fermi level, averaged over about 0.1 eV, is 0.40 per eV per atom.", "In r²SCAN+rVV10 it is a metal with spin–orbit coupling and without it. The coupling hardly changes the density of states at the Fermi level.", "In r²SCAN+rVV10 the coupling raises the formation energy by 0.001 eV per atom, to 0.055."]}, "run_times": {"this_calculation": ["The learned potential PET-OMat, first guess at the structure, which DFT may not use (4 atoms): 7 s on 4 vCPUs (Intel Xeon).", "r²SCAN+rVV10 single point, 8 runs: from 3 s (4 atoms, 9×9×9 k-mesh, spin-polarised, light settings) to 18 s (8 atoms, 432 k-points, spin-polarised, light settings) on 4 vCPUs (AMD EPYC), summing to 50 s.", "r²SCAN+rVV10 relaxation (4 atoms, 9×9×9 k-mesh, 5 steps): 4 s on 4 vCPUs (AMD EPYC).", "r²SCAN+rVV10 relaxation (4 atoms, 16×16×16 k-mesh, 4 steps): 9 s on 16 vCPUs (Intel Xeon).", "r²SCAN+rVV10 single point with band energies (4 atoms, 9×9×9 k-mesh, bands at 145 k-points): 4 s on 4 vCPUs (AMD EPYC).", "r²SCAN+rVV10 single point with density of states (4 atoms, 14×14×14 k-mesh): 4 s on 4 vCPUs (AMD EPYC).", "r²SCAN+rVV10+SOC single point with density of states (4 atoms, 14×14×14 k-mesh): 6 s on 16 vCPUs (AMD EPYC).", "Together these used 8.6 vCPU-minutes."]}}